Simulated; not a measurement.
{"formula": "C14H12CuN2O8S2", "space_group": "P-1", "property": "orbital make-up of the electronic states", "method": {"name": "r²SCAN+rVV10, with Löwdin's projections of the states", "program": "our DFT code", "known_error": "In our tests on 61 crystals, our DFT code and VASP agreed within 0.05 eV on a centre and 1 point on a share nine times in ten, but another choice of orbitals often changes a share by 10 to 60% of itself, and typically moves a centre by 0.1 eV, or by 0.3 for an early metal's d and 0.7 for a metal's p."}, "notes": ["Our DFT code projects the states on free atoms' orbitals, made orthogonal by Löwdin's method, and our own script averages over energy, so counts and shares are approximate.", "A shell's centre is the mean energy of the middle 80% of its filled states, over all its element's atoms, and its marks are the means around their 10% and 90% points. Its count includes its share of the bonds, so a formally empty shell has one too.", "Energies are from the valence-band top, and states are counted down to −12 eV. A shell may have gaps between its marks, so its centre is a mean and needn't be a level. Weight in a distant band can pull a mark far out, and the centre too.", "The shares of the highest filled and the lowest empty state are means over any states that are degenerate with them. Those within 0.3 eV can differ, since a flatter band nearby can outweigh that state.", "The rest of the states lies in shells that aren't named, such as most elements' outer s, or in no orbital, as between the atoms. Most metals' empty p shells aren't projected on, so their neighbours' counts and shares take in part of that weight.", "The remaining notes are on the crystal's structure and ground state.", "r²SCAN binds monovalent Cu in oxides too weakly against divalent Cu and the metal, by about 0.1 eV for each Cu atom in our test against measurement. So it makes Cu₂O unstable against CuO and Cu, though the real one is stable.", "Without a U, the gap in r²SCAN+rVV10 of a compound with moments on an open d shell can be several times too narrow.", "r²SCAN+rVV10 can choose the wrong magnetic order, or give one to a crystal that really has none."], "caution": "Some of these results are doubtful; see the notes after them.", "values": {"filled_shells": {"N 2p": {"electrons_per_atom": 4.1, "centre_eV": -3.97, "lower_mark_eV": -10.2, "upper_mark_eV": -0.4}, "H 1s": {"electrons_per_atom": 0.6, "centre_eV": -5.9, "lower_mark_eV": -9.6, "upper_mark_eV": -2.9}, "Cu 3d": {"electrons_per_atom": 9.2, "centre_eV": -1.75, "lower_mark_eV": -4.3, "upper_mark_eV": -0.3}, "C 2p": {"electrons_per_atom": 2.8, "centre_eV": -4.59, "lower_mark_eV": -9.6, "upper_mark_eV": -0.8}, "O 2p": {"electrons_per_atom": 4.8, "centre_eV": -3.68, "lower_mark_eV": -7.5, "upper_mark_eV": -0.9}, "S 3p": {"electrons_per_atom": 1.7, "centre_eV": -7.3, "lower_mark_eV": -10.7, "upper_mark_eV": -3.9}}, "shares_within_0.3_eV_of_the_valence_band_top_percent": {"Cu 3d": 34, "O 2p": 21, "C 2p": 20, "N 2p": 20, "the rest": 4}, "shares_within_0.3_eV_of_the_conduction_band_bottom_percent": {"Cu 3d": 65, "O 2p": 14, "N 2p": 9, "C 2p": 2, "H 1s": 1, "S 3p": 1, "the rest": 10}, "shares_of_the_highest_filled_state_percent": {"C 2p": 32, "N 2p": 27, "Cu 3d": 23, "O 2p": 16, "the rest": 1}, "shares_of_the_lowest_empty_state_percent": {"Cu 3d": 65, "O 2p": 14, "N 2p": 9, "C 2p": 2, "H 1s": 1, "S 3p": 1, "the rest": 10}, "other_spins_edge_below_the_valence_band_top_eV": 0.11, "other_spins_edge_above_the_conduction_band_bottom_eV": 1.4, "top_and_bottom_have_opposite_spins": false}, "structure": {"cell": {"a": 4.892, "b": 7.911, "c": 10.329, "alpha": 96.57, "beta": 103.49, "gamma": 99.66}, "sites": [["N", "2i", 0.1969, 0.1186, 0.8709], ["H", "2i", 0.0025, 0.6845, 0.9819], ["H", "2i", 0.0905, 0.6374, 0.4789], ["H", "2i", 0.1978, 0.3693, 0.3675], ["H", "2i", 0.2719, 0.7747, 0.9286], ["H", "2i", 0.2744, 0.9246, 0.4272], ["H", "2i", 0.5054, 0.3882, 0.2093], ["Cu", "1a", 0, 0, 0], ["C", "2i", 0.2235, 0.6455, 0.4086], ["C", "2i", 0.2572, 0.2923, 0.8644], ["C", "2i", 0.2858, 0.4955, 0.3469], ["C", "2i", 0.3293, 0.809, 0.3817], ["C", "2i", 0.4371, 0.3334, 0.7705], ["C", "2i", 0.4576, 0.5046, 0.257], ["C", "2i", 0.4983, 0.8141, 0.2915], ["O", "2i", 0.0773, 0.7779, 0.9326], ["O", "2i", 0.0988, 0.9019, 0.6531], ["O", "2i", 0.1759, 0.4054, 0.9305], ["O", "2i", 0.4718, 0.0879, 0.1658], ["S", "2i", 0.325, 0.0061, 0.7624]], "relaxed_in": "r²SCAN+rVV10", "starting_structure": "a measured one from the Crystallography Open Database"}, "ground_state": {"method": "r²SCAN+rVV10", "program": "our DFT code", "energy_above_hull_meV_per_atom": 260, "magnetic_order": "ferromagnetic", "kind_of_order_is_decided_in_this_method": false}, "notes_on_the_results": {"notes": ["What a shell has below the lowest energy that is counted, as in the 2s bands of N, O and F, is left out, so its count can be short. That limit may run through a band here, so the marks and centres of N 2p and S 3p may depend on it.", "The remaining notes are on the crystal's structure and ground state.", "The magnetic order is undecided, since the lowest states are too close to rank with confidence."]}, "run_times": {"this_property": ["Our DFT code, r²SCAN+rVV10 single point with density of states (39 atoms, 72 k-points, 576-point k-mesh for the density of states, spin-polarised): 2.8 min on 16 vCPUs (AMD EPYC)."]}}